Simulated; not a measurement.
{"formula": "Ba3Ca2Si2N6", "space_group": "C2/c", "property": "Seebeck coefficient against doping and temperature", "of": {"carriers": "holes"}, "method": {"name": "Boltzmann equation at a constant relaxation time, on r²SCAN's bands with spin–orbit coupling", "program": "The DFT code and BoltzTraP2 26.3.1", "known_error": "In our only tests with gaps over 1 eV in r²SCAN, on three oxides and TiCoSb, whose gaps reach 2.2 eV, it fell short of all 14 measured coefficients, typically by a third. Our checks add no k-points between the lines that a note describes, so a value can occasionally be off by several times what they show, above all where many bands cross near an edge, as in a supercell."}, "notes": ["Each mass is that of one parabolic band with as many holes and the same conductivity or Seebeck coefficient.", "The values without an axis are for grains of all orientations side by side. In so low a symmetry the axes are the conductivity's principal ones, which are found anew at each doping and temperature.", "While one sign of carrier conducts, the coefficient depends on how the relaxation time changes with energy, and not on its length. The second set of values has scattering in proportion to the density of states, which in doped crystals missed measurements by more, nearly always falling short, and sometimes had the wrong sign.", "The highest power factor is sought among the dopings of 10¹⁷ to 10²¹ per cm³ that give the coefficient the carriers' own sign, and leave the Fermi level within 0.5 eV of the gap.", "Doping only moves the Fermi level in the static crystal's bands, which is crude at 10²¹ per cm³. Phonon drag and polarons are left out, and whether the crystal can be so doped or so heated isn't calculated.", "The remaining notes are on the crystal's structure and ground state.", "The gap in r²SCAN is typically 20 to 30% too narrow, by our tests."], "values": {"net_doping_per_cm3": [1e+18, 1e+19, 1e+20, 1e+21], "seebeck_coefficient_microvolt_per_K": {"300 K": [598, 400, 208, 67], "600 K": [690, 491, 296, 120], "900 K": [742, 543, 346, 158]}, "seebeck_coefficient_with_scattering_by_density_of_states_microvolt_per_K": {"300 K": [552, 355, 162, -6], "600 K": [629, 431, 234, 50], "900 K": [681, 483, 286, 96]}, "seebeck_coefficient_by_axis_microvolt_per_K": {"best conducting": {"300 K": [595, 397, 205, 60], "600 K": [680, 482, 286, 105], "900 K": [727, 528, 331, 139]}, "second": {"300 K": [600, 402, 211, 75], "600 K": [697, 499, 303, 129], "900 K": [751, 553, 356, 169]}, "third": {"300 K": [613, 415, 220, 83], "600 K": [724, 526, 331, 168], "900 K": [786, 588, 392, 206]}}, "conductivity_over_relaxation_time_1e18_per_ohm_m_s": {"300 K": [0.015, 0.15, 1.5, 10], "600 K": [0.011, 0.11, 1.0, 7.8], "900 K": [0.0075, 0.074, 0.73, 5.9]}, "conductivity_over_relaxation_time_by_axis_1e18_per_ohm_m_s": {"best conducting": {"300 K": [0.029, 0.28, 2.7, 18], "600 K": [0.019, 0.19, 1.8, 13], "900 K": [0.013, 0.13, 1.2, 9.5]}, "second": {"300 K": [0.014, 0.14, 1.3, 9.7], "600 K": [0.01, 0.099, 0.96, 7.5], "900 K": [0.0072, 0.072, 0.7, 5.9]}, "third": {"300 K": [0.0037, 0.037, 0.38, 2.9], "600 K": [0.0031, 0.031, 0.31, 2.7], "900 K": [0.0026, 0.026, 0.26, 2.4]}}, "undoped_seebeck_coefficient_microvolt_per_K": {"900 K": -751}, "undoped_seebeck_coefficient_with_scattering_by_density_of_states_microvolt_per_K": {"900 K": -1074}, "undoped_seebeck_coefficient_by_axis_microvolt_per_K": {"best conducting": {"900 K": -674}, "second": {"900 K": -777}, "third": {"900 K": -900}}, "undoped_conductivity_over_relaxation_time_1e18_per_ohm_m_s": {"900 K": 2.8e-05}, "undoped_conductivity_over_relaxation_time_by_axis_1e18_per_ohm_m_s": {"best conducting": {"900 K": 3.9e-05}, "second": {"900 K": 3e-05}, "third": {"900 K": 1.5e-05}}, "undoped_carriers_of_each_sign_per_cm3": {"900 K": 680000000000000.0}, "fermi_level_below_the_valence_band_top_eV": {"300 K": [-0.12, -0.06, 0.01, 0.12], "600 K": [-0.3, -0.18, -0.06, 0.09], "900 K": [-0.51, -0.34, -0.16, 0.04]}, "conductivity_mass_in_electron_masses": {"300 K": [1.8, 1.8, 1.9, 2.7], "600 K": [2.6, 2.6, 2.7, 3.6], "900 K": [3.8, 3.8, 3.9, 4.8]}, "seebeck_mass_in_electron_masses": {"300 K": [2.2, 2.2, 2.2, 2.3], "600 K": [2.3, 2.3, 2.3, 2.2], "900 K": [2.3, 2.3, 2.3, 2.2]}, "highest_power_factor_over_relaxation_time_1e10_W_per_m_K2_s": {"300 K": 6.9, "600 K": 13, "900 K": 15}, "doping_at_that_power_factor_per_cm3": {"300 K": 2e+20, "600 K": 4e+20, "900 K": 7e+20}, "seebeck_coefficient_at_that_power_factor_microvolt_per_K": {"300 K": 156, "600 K": 176, "900 K": 188}, "gap_of_these_bands_eV": 1.99}, "structure": {"cell": {"a": 10.06, "b": 6.833, "c": 13.288, "beta": 101.51}, "sites": [["Ba", "4e", 0, 0.0964, 0.25], ["Ba", "8f", 0.0599, 0.2373, 0.9923], ["Ca", "8f", 0.152, 0.4406, 0.7174], ["Si", "8f", 0.221, 0.3511, 0.4205], ["N", "8f", 0.0637, 0.4535, 0.3707], ["N", "8f", 0.1671, 0.1036, 0.6613], ["N", "8f", 0.2126, 0.0908, 0.4461]], "relaxed_in": "r²SCAN", "starting_structure": "a calculated one from the Materials Project"}, "ground_state": {"method": "r²SCAN", "program": "dft", "energy_above_hull_meV_per_atom": 0, "magnetic_order": "none"}, "notes_on_the_results": {"notes": ["The bands have a gap of 1.99 eV, against a gap of 1.98 eV without spin–orbit coupling.", "The sums count the calculated bands' states within 1.2 eV of the band edges, with BoltzTraP2's limit on the Fermi function's argument (fd._FD_XMAX) set to 60. For the second set, our script finds the mean squared velocity at each energy in bins of 0.005 meV, on up to eight randomly shifted k-meshes.", "BoltzTraP2 interpolated the bands from 949 k-points that symmetry leaves distinct, and misses further points near the edges by about 1 meV. The crystal's lattice planes lie up to 13.0 Å apart, so each k-point near a band edge was put on a line of 16 across the zone, at right angles to those planes. As a check, the sums were repeated with lines of half as many, and with a Fourier series that is smoother from one line to the next, each time with other random shifts. That changes the given tables of Seebeck coefficients and conductivities by 2% or less, with a coefficient's size taken as at least 86 μV/K and at most 500.", "The undoped values hang on the gap, and the coefficient above all on the assumption that electrons and holes have the same relaxation time. At 900 K they hold only for a perfect crystal, since a real one's defects can outnumber so few carriers. At 300 and 600 K so few carriers cross the gap that they aren't given."]}, "run_times": {"this_property": ["r²SCAN+SOC single point with band energies, 8 runs (26 atoms, 24 k-points): from 25 s (bands at 5 k-points) to 13 min (bands at 176 k-points) on 16 vCPUs, summing to 36 min.", "BoltzTraP2, band interpolation and Boltzmann transport, 3 runs (26 atoms, 20 bands): from 22 s (481 irreducible k-points) to 32 s (949 irreducible k-points) on 4 vCPUs (Intel Xeon), summing to 83 s.", "Together these used 9.8 vCPU-hours."]}}